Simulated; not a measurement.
{"formula": "Mg2Pt5Ge", "space_group": "Pbam", "property": "plasma frequency and Fermi velocity", "method": {"name": "r²SCAN", "program": "The DFT code and BoltzTraP2 26.3.1", "known_error": "In our tests on 28 metals, its plasma frequencies missed the measured ones by 13% in the median and were mostly too high, most of all in the magnets Fe and FeSn, at 1.7 and 2.6 times the measured."}, "notes": ["BoltzTraP2 interpolated the bands from 1020 irreducible k-points. The sums over the Fermi surface are at 300 K, without spin–orbit coupling. The plasma frequency is Drude's, unscreened. All electrons are taken to have one mean free path λ, which isn't calculated. Correlations that make electrons heavier are left out."], "values": {"plasma_frequency_eV": 2.66, "rms_fermi_velocity_1e5_m_per_s": 5.98, "resistivity_times_mean_free_path_1e-16_ohm_m2": 43.5, "lowest_plasma_frequency_eV": 2.55, "highest_plasma_frequency_eV": 2.86, "resistivity_times_mean_free_path_along_best_axis_1e-16_ohm_m2": 38.0, "resistivity_times_mean_free_path_along_worst_axis_1e-16_ohm_m2": 48.0}, "structure": {"cell": {"a": 5.531, "b": 10.789, "c": 4.028}, "sites": [["Mg", "4g", 0.1864, 0.1404, 0], ["Pt", "2b", 0, 0, 0.5], ["Pt", "4g", 0.1995, 0.3923, 0], ["Pt", "4h", 0.0553, 0.7416, 0.5], ["Ge", "2d", 0, 0.5, 0.5]], "relaxed_in": "r²SCAN", "starting_structure": "a calculated one from the Alexandria database"}, "ground_state": {"method": "r²SCAN", "program": "dft", "energy_above_hull_meV_per_atom": 0, "magnetic_order": "none"}, "notes_on_the_results": {"notes": ["The plasma frequency is 2.86 eV along b, 2.56 along a and 2.55 along c, with a root mean square of 2.66. On their own k-mesh, these sums have 0.11 states per eV and atom at the Fermi level.", "The resistivity times λ is 38.0 × 10⁻¹⁶ Ω m² along b, 45.7 along a and 48.0 along c, with a harmonic mean of 43.5."]}, "run_times": {"this_property": ["r²SCAN single point with band energies, 8 runs (16 atoms, 180 k-points): from 10 s (bands at 64 k-points) to 39 s (bands at 320 k-points) on 16 vCPUs (AMD EPYC), summing to 3.4 min.", "BoltzTraP2, band interpolation and Boltzmann transport, 4 runs (16 atoms): from 3 s (6 bands, 64 irreducible k-points) to 9 s (8 bands, 1,020 irreducible k-points) on 4 vCPUs (AMD EPYC), summing to 21 s.", "Together these used 56 vCPU-minutes."]}}